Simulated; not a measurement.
{"formula": "MnAu5Sb", "space_group": "P4/mmm", "property": "plasma frequency and Fermi velocity", "method": {"name": "r²SCAN", "program": "The DFT code and BoltzTraP2 26.3.1", "known_error": "In our tests on 28 metals, its plasma frequencies missed the measured ones by 13% in the median and were mostly too high, most of all in the magnets Fe and FeSn, at 1.7 and 2.6 times the measured."}, "notes": ["BoltzTraP2 interpolated the bands from 2320 irreducible k-points. The sums over the Fermi surface are at 300 K, without spin–orbit coupling. The plasma frequency is Drude's, unscreened. All electrons are taken to have one mean free path λ, which isn't calculated. Correlations that make electrons heavier are left out.", "These are the figures of the magnetic order that is given, and can change much with that order.", "The remaining notes are on the crystal's structure and ground state.", "r²SCAN can give a metal moments that are too large, or that the real one lacks, and can choose the wrong order."], "caution": "The crystal's structure or ground state is in some doubt; see the notes after the results.", "values": {"plasma_frequency_eV": 5.97, "rms_fermi_velocity_1e5_m_per_s": 8.07, "resistivity_times_mean_free_path_1e-16_ohm_m2": 11.9, "lowest_plasma_frequency_eV": 5.91, "highest_plasma_frequency_eV": 6.09, "resistivity_times_mean_free_path_along_best_axis_1e-16_ohm_m2": 11.7, "resistivity_times_mean_free_path_along_worst_axis_1e-16_ohm_m2": 12.0}, "structure": {"cell": {"a": 4.092, "c": 8.156}, "sites": [["Mn", "1a", 0, 0, 0], ["Au", "1c", 0.5, 0.5, 0], ["Au", "4i", 0, 0.5, 0.2485], ["Sb", "1d", 0.5, 0.5, 0.5]], "relaxed_in": "r²SCAN", "starting_structure": "a calculated one from the Alexandria database"}, "ground_state": {"method": "r²SCAN", "program": "dft", "energy_above_hull_meV_per_atom": 84, "magnetic_order": "antiferromagnetic"}, "notes_on_the_results": {"notes": ["The plasma frequency is 5.91 eV in the ab plane and 6.09 along c, with a root mean square of 5.97. On their own k-mesh, these sums have 0.41 states per eV and atom at the Fermi level.", "The resistivity times λ is 12.0 × 10⁻¹⁶ Ω m² in the ab plane and 11.7 along c, with a harmonic mean of 11.9.", "The remaining notes are on the crystal's structure and ground state.", "In its magnetic order, a distortion strains the crystal by up to 0.2%, which is averaged out in the structure that is given."]}, "run_times": {"this_property": ["r²SCAN single point with band energies, 16 runs (14 atoms, 360 k-points, spin-polarised): from 45 s (bands at 61 k-points) to 2.1 min (bands at 320 k-points) on 16 vCPUs (AMD EPYC), summing to 21 min.", "BoltzTraP2, band interpolation and Boltzmann transport, 5 runs (14 atoms, 16 bands): from 15 s (61 irreducible k-points) to 59 s (2,320 irreducible k-points) on 4 vCPUs (AMD EPYC), summing to 2.3 min.", "Together these used 5.7 vCPU-hours."]}}